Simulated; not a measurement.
{"formula": "VSe2", "space_group": "P2_1/m", "property": "relaxed structure and ground state", "method": {"name": "RPBE", "program": "dft", "in_general": "The crystal is relaxed with density functional theory in a plane-wave PAW code, using RPBE, a GGA functional, with spin. DFT starts from a learned potential's guess (PET-MAD or PET-OMat) where that lies near the starting structure, and from the starting structure too where the guess goes far. A few collinear magnetic orders are tried wherever a moment survives, and the relaxation keeps the starting symmetry unless such an order lowers it. All this is at 0 K, for perfectly ordered crystals, without zero-point energy, spin–orbit coupling, a Hubbard U or long-range dispersion forces.", "caveats": ["The ground state's runs didn't search the filling of the open d or f shell, so a state of lower energy, perhaps with a gap, may have been missed."]}, "caution": "Some of these results are doubtful; see the notes after them.", "structure": {"cell": {"a": 5.91, "b": 3.396, "c": 8.716, "beta": 103.31}, "sites": [["V", "2e", 0.236, 0.25, 0.499], ["Se", "2e", 0.6443, 0.25, 0.6808], ["Se", "2e", 0.8506, 0.25, 0.3093]], "relaxed_in": "RPBE", "starting_structure": "a calculated one from the Materials Project", "before_relaxation": {"space_group": "P-3m1", "cell": {"a": 3.426, "c": 6.35}, "sites": [["V", "1a", 0, 0, 0], ["Se", "2d", "1/3", "2/3", 0.2413]]}}, "values": {"volume_Å3_per_atom": 28.37, "density_g_per_cm3": 4.08, "formation_energy_eV_per_atom": -0.651, "band_gap_eV": 0.0, "magnetic_order": "antiferromagnetic", "net_spin_moment_μB_per_formula_unit": 0.0, "largest_atomic_spin_moment_μB": 0.95}, "notes_on_the_results": {"notes": ["Relaxed VSe₂: space group P2_1/m, 6 atoms in the primitive cell, 28.37 Å³ per atom, 4.08 g/cm³", "The crystal began in space group P-3m1 with 3 atoms in the primitive cell, and lost some of that symmetry.", "Neighbours: V has 6 Se (1 at 2.49, 4 at 2.52 and 1 at 2.56 Å) and 2 V at 3.27 Å [VSe₆ octahedron, angles 84 to 98°]. Se1 has 3 V (2 at 2.52 and 1 at 2.56 Å). Se2 has 3 V (1 at 2.49 and 2 at 2.52 Å).", "The strongest bonds, judged by their lengths, form layers, and the shortest contact between those is Se–Se at 5.33 Å.", "DFT ends in this structure both from the starting structure and from a learned potential's guess.", "Formation energy: −0.651 eV per atom, from bcc V (space group Im-3m) and trigonal Se (space group P3_121).", "Magnetism: undecided, since the lowest states are too close to rank with confidence. One has a net moment of 0.8 μB per formula unit, and the results here are for another, which is antiferromagnetic, with no net moment. Spins are parallel out to 3.40 Å, and opposed in all of the V–V pairs at 3.55 Å. The spins form (100) layers 2.7 to 3.0 Å apart, two up and two down. The moments within atomic spheres, whose radii are about 0.4 of each atom's shortest bond and so grow with it, are V ±0.95, Se2 ±0.05 μB.", "This is the lowest state found from 12 collinear starts. On the structure relaxed from parallel spins, rougher runs with fewer k-points give the states these energies in meV per V, by the share of V–V pairs that are opposed: none at 3.41 Å and all at 8.43 Å, 0.0; none at 3.41 Å and half at 8.43 Å, 0.0; parallel, 0; this order (1/3 at 3.41 Å and none at 8.43 Å), +17.6. With each relaxed and with the full k-points, this state lies 2.9 meV per V below parallel spins. The order that is lowest in the list ends 2.9 meV per V above this one. The list leaves out further states, from +19.2 up.", "This order ends lower than in the list, after a relaxation that strains the crystal by up to 12.2% and shifts atoms by up to 0.39 Å.", "Band gap (RPBE): none, or under 0.05 eV, as the valence and conduction bands touch or nearly do. They are at most 0.03 eV apart, and the search goes no further. The density of states at the Fermi level, averaged over about 0.1 eV, is 0.23 per eV per atom."], "on_the_method": {"caveats": ["Its layers, chains or molecules are all but unbound in this functional, so its volume probably depends on where the relaxation stopped."]}}, "run_times": {"this_calculation": ["RPBE single point, 13 runs: from 3 s (3 atoms, 196 k-points, spin-polarised) to 9 s (6 atoms, 288 k-points, spin-polarised, light settings) on 4 vCPUs (AMD EPYC), summing to 65 s.", "RPBE single point, 3 runs (12 atoms, 144 k-points, spin-polarised, light settings): 6 to 33 s each on 16 vCPUs, summing to 50 s.", "RPBE relaxation, 4 runs (3 atoms, spin-polarised): from 4 s (243 k-points, 2 steps) to 14 s (576 k-points, 11 steps) on 4 vCPUs (AMD EPYC), summing to 34 s.", "RPBE relaxation, 6 runs (spin-polarised): from 7 s (3 atoms, 2,904 k-points, 4 steps) to 2.7 min (12 atoms, 140 k-points, 18 steps) on 16 vCPUs, summing to 4.2 min.", "RPBE single point with band energies, 3 runs (12 atoms, 800 k-points, spin-polarised): from 27 s (bands at 10 k-points) to 4.0 min (bands at 204 k-points) on 16 vCPUs, summing to 5.5 min.", "Together these used 2.9 vCPU-hours."]}}